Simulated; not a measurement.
{"series": "MoH2(EtCp)2* + O* → MoH2(cyclo[C(CH2CH2)CHCHCHCH])(EtCp)* + OH* (EtCp is ethylcyclopentadienyl, C7H9) on Mo(110)", "what_changes": "the layer that covers the face", "about": "These values are gathered from the members' own records, and the series may have further members that aren't given here. A pair of members is compared in the methods that have both. The methods disagree on it if two put it in opposite orders, each by more than any stated margin, and it's otherwise too close to tell if one is within that margin. Signs are counted likewise. A percentage is null where the mean size is within the margin. Agreement between methods doesn't show that they're right.", "quantities": [{"quantity": "the top above the reactants, in eV", "methods_and_checks": ["Plane-wave PAW DFT. rev-vdW-DF2 made the structures and vibrations, from starts that learned potentials proposed, and r²SCAN+rVV10, optB88-vdW and RPBE are single points on those structures. optB88-vdW is close kin to rev-vdW-DF2, so their agreement shows little. RPBE has no dispersion, so it binds large fragments too weakly, to the slab and to each other. A star marks what is adsorbed. Energies are electronic, with no zero-point energy unless they say so. PET-MAD ran with D3 dispersion. A covered cell keeps its whole layer, and no barrier to getting through that is counted. Against 15 barriers of small molecules on Ru, Rh, Ir and NiAl, derived from measurements (three are those of functionals that match molecular beams, one of them RPBE), the mean absolute error was 0.41 eV (46% of the mean size) in rev-vdW-DF2, 0.50 (55%) in r²SCAN+rVV10, 0.35 (39%) in optB88-vdW and 0.16 (18%) in RPBE. On average rev-vdW-DF2 put the 7 from the gas 0.56 eV (77%) too low, the 5 splittings on the surface 0.29 eV (31%) too low and the 3 recombinations 0.28 eV (22%) too high. In rev-vdW-DF2, 29 differences between them of over 0.2 eV (0.87 on average) were 58% off, and 86% had the right sign. So rev-vdW-DF2 missed our pass mark (0.2 eV and 25%, with differences under 50% off and 85% right in sign). RPBE met it. Trends between faces are barely tested. No measured case had a halogen, a precursor or a large ligand, or was on Mo or a silicide. That check is of clean faces. Among spectators only two values were checked, water's binding among O on Ru and CO's barrier to burning among O on Rh (with 0.44 of a layer, against the measured 0.5), and the mean absolute error was 0.18 eV (20% of the mean size) in rev-vdW-DF2, 0.33 (37%) in r²SCAN+rVV10, 0.18 (21%) in optB88-vdW and 0.27 (30%) in RPBE. These are too few for a pass."], "members": [{"member": "none", "rev-vdW-DF2": 2.28, "r²SCAN+rVV10": 2.36, "optB88-vdW": 2.32, "RPBE": 2.55}, {"member": "O*, 16 in the cell, or 9.1 a nm²", "note": "Its own record lists doubts.", "rev-vdW-DF2": 2.47, "r²SCAN+rVV10": 2.54, "optB88-vdW": 2.57, "RPBE": 3.02}], "agreement": {"margin": 0.05, "all methods but RPBE": {"on_each_member's_sign": {"agree": 2, "disagree": 0}, "on_each_pair's_order": {"agree": 1, "disagree": 0}}, "all methods": {"on_each_member's_sign": {"agree": 2, "disagree": 0}, "on_each_pair's_order": {"agree": 1, "disagree": 0}}, "r²SCAN+rVV10 against rev-vdW-DF2": {"on_each_member's_sign": {"agree": 2, "disagree": 0}, "on_each_pair's_order": {"agree": 1, "disagree": 0}, "mean_difference": 0.075, "mean_absolute_difference_as_percent_of_the_mean_size": 3.2, "mean_absolute_difference_in_changes_between_members_as_percent_of_their_mean_size": 5.3}, "optB88-vdW against rev-vdW-DF2": {"on_each_member's_sign": {"agree": 2, "disagree": 0}, "on_each_pair's_order": {"agree": 1, "disagree": 0}, "mean_difference": 0.07, "mean_absolute_difference_as_percent_of_the_mean_size": 2.9, "mean_absolute_difference_in_changes_between_members_as_percent_of_their_mean_size": 31.6}, "RPBE against rev-vdW-DF2": {"on_each_member's_sign": {"agree": 2, "disagree": 0}, "on_each_pair's_order": {"agree": 1, "disagree": 0}, "mean_difference": 0.41, "mean_absolute_difference_as_percent_of_the_mean_size": 17.3, "mean_absolute_difference_in_changes_between_members_as_percent_of_their_mean_size": 147.4}}}]}